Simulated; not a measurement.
{"formula": "MgTiO3", "space_group": "I4/mcm", "property": "phonon spectrum", "method": {"name": "harmonic phonons by finite displacements in r²SCAN", "program": "Our DFT code for the forces and phonopy 4.13 for the interpolation, with our own scripts for the force constants and sums", "known_error": "In our tests of r²SCAN, 11 of 136 crystals with a measured structure had an imaginary mode, and in 7 crystals whose lowest mode was at 20i to 73i cm⁻¹, VASP's lay within 9 cm⁻¹ of it."}, "notes": ["The force constants are from frozen waves at 4 distinct wavevectors, on a superlattice that is at least 10 Å across.", "The LO–TO splitting is from Born charges and ε∞ found by perturbation theory in our DFT code with r²SCAN.", "The optical frequencies at Γ are without the shift of the longitudinal modes.", "The zone's boundary is listed only where a wave doubles the cell.", "The dispersion's lines are in the reciprocal axes of the conventional cell, and run from Γ up to the wave that doubles the primitive cell. A point with * is interpolated, which is least sure for the lowest branches, and can make a real mode imaginary. At ζ = 0 the longitudinal modes have their shift for that direction.", "A negative frequency is an imaginary one.", "Wavevectors q are in the reciprocal axes of the conventional cell.", "The remaining notes are on the crystal's structure and ground state.", "The gap in r²SCAN is typically 20 to 30% too narrow, by our tests."], "caution": "Some of these results are doubtful; see the notes after them.", "values": {"has_imaginary_modes": true, "most_imaginary_frequency_cm-1": -268, "most_imaginary_at": "Γ", "highest_frequency_cm-1": 975, "optical_frequencies_at_gamma_cm-1": [-268, -268, -210, -210, 127, 127, 135, 164, 164, 185, 244, 244, 251, 259, 410, 410, 440, 447, 447, 512, 532, 532, 535, 543, 581, 665, 900], "highest_longitudinal_frequency_at_gamma_cm-1": 975, "frequencies_at_zone_boundary_cm-1": {"q = (1/2, 1/2, 0)": [-249, -188, 68, 85, 91, 101, 102, 106, 114, 152, 180, 213, 232, 236, 246, 316, 321, 327, 376, 393, 462, 466, 507, 563, 572, 573, 585, 650, 752, 899], "q = (1/2, 0, 1/2)": [-194, -194, -135, -135, 98, 98, 110, 110, 127, 127, 263, 263, 302, 302, 316, 316, 345, 345, 368, 368, 451, 451, 519, 519, 539, 539, 600, 600, 886, 886], "q = (0, 0, 1)": [-168, -168, -121, -121, 88, 88, 150, 166, 166, 178, 217, 217, 246, 253, 253, 257, 295, 337, 337, 432, 451, 451, 531, 531, 536, 545, 595, 637, 769, 929]}, "dispersion_cm-1": {"(ζ, 0, 0)": {"ζ = 0": [-268, -268, -210, 0, 0, 0, 84, 127, 127, 135, 164, 185, 206, 244, 251, 259, 378, 410, 440, 447, 447, 455, 512, 532, 535, 543, 581, 665, 789, 900], "ζ = 1/2*": [-215, -167, -151, 82, 93, 104, 114, 143, 148, 154, 183, 245, 267, 285, 301, 320, 326, 344, 353, 398, 405, 499, 526, 532, 536, 572, 583, 665, 783, 925], "ζ = 1": [-168, -168, -121, -121, 88, 88, 150, 166, 166, 178, 217, 217, 246, 253, 253, 257, 295, 337, 337, 432, 451, 451, 531, 531, 536, 545, 595, 637, 769, 929]}, "(ζ, ζ, 0)": {"ζ = 0": [-268, -268, -210, 0, 0, 0, 84, 127, 127, 135, 164, 185, 206, 244, 251, 259, 378, 410, 440, 447, 447, 455, 512, 532, 535, 543, 581, 665, 789, 900], "ζ = 1/4*": [-261, -193, -183, 92, 101, 108, 122, 124, 144, 145, 151, 180, 234, 261, 279, 290, 315, 371, 382, 406, 454, 501, 517, 528, 556, 558, 590, 665, 786, 908], "ζ = 1/2": [-249, -188, 68, 85, 91, 101, 102, 106, 114, 152, 180, 213, 232, 236, 246, 316, 321, 327, 376, 393, 462, 466, 507, 563, 572, 573, 585, 650, 752, 899]}, "(0, 0, ζ)": {"ζ = 0": [-268, -268, -210, -210, 0, 0, 0, 127, 127, 164, 164, 185, 202, 244, 244, 259, 410, 410, 440, 447, 447, 463, 512, 532, 532, 535, 543, 581, 900, 975], "ζ = 1/2*": [-230, -230, -155, -155, 69, 69, 122, 122, 169, 177, 177, 185, 252, 256, 266, 266, 363, 370, 370, 435, 454, 454, 506, 530, 530, 536, 544, 605, 851, 966], "ζ = 1": [-168, -168, -121, -121, 88, 88, 150, 166, 166, 178, 217, 217, 246, 253, 253, 257, 295, 337, 337, 432, 451, 451, 531, 531, 536, 545, 595, 637, 769, 929]}}, "density_of_states": {"bin_width_cm-1": 50, "percent_of_modes": [0, 5, 14, 6, 5, 8, 8, 6, 5, 3, 10, 7, 3, 1, 0, 1, 1, 2, 2, 0], "percent_imaginary": 12.0}, "mean_frequency_cm-1": null, "zero_point_energy_meV_per_atom": null, "vibrational_entropy_J_per_K_mol_atoms": null, "isochoric_heat_capacity_J_per_K_mol_atoms": null}, "measured": ["Measured on MgTiO3 (R-3): highest zone-centre phonon 714 cm⁻¹ (powder, 293 K, Raman spectroscopy)."], "structure": {"cell": {"a": 5.263, "c": 7.495}, "sites": [["Mg", "4b", 0, 0.5, 0.25], ["Ti", "4c", 0, 0, 0], ["O", "4a", 0, 0, 0.25], ["O", "8h", 0.1677, 0.6677, 0]], "relaxed_in": "r²SCAN", "starting_structure": "a guess, made by putting other elements into another crystal's structure, and relaxing or resizing it with learned potentials"}, "ground_state": {"method": "r²SCAN", "program": "our DFT code", "energy_above_hull_meV_per_atom": 271, "magnetic_order": "none"}, "notes_on_the_results": {"notes": ["There are imaginary modes at 4 of the 4 wavevectors that were calculated. The lowest calculated mode is 268i cm⁻¹ at Γ. It has 94% of its kinetic energy on O. O moves furthest. So the crystal would distort at 0 K.", "The sums over the modes don't count as values, since they need every mode to be real. With every imaginary mode, which is 12.0% of all, taken as a real one of the same size, the sums over the zone give a mean frequency of 344 cm⁻¹, a zero-point energy of 64.0 meV per atom, and at 298 K an entropy of 20.9 and a heat capacity of 19.4 J/(K·mol of atoms). The lowest gap in the spectrum runs from 668 to 752 cm⁻¹.", "The remaining notes are on the crystal's structure and ground state.", "The crystal lies 271 meV per atom above another structure of this formula, a measured one (COD 9003758) in space group R-3."]}, "run_times": {"this_property": ["Our DFT code, r²SCAN single point, 9 runs (10 atoms, 6×6×6 k-mesh): 7 to 19 s each on 4 vCPUs (AMD EPYC), summing to 2.5 min.", "Our DFT code, r²SCAN single point, 17 runs (20 atoms, 108 k-points): 9 to 16 s each on 16 vCPUs (AMD EPYC), summing to 3.1 min.", "Our DFT code, r²SCAN DFPT permittivity and Born charges with their ground state (10 atoms, 5×5×5 k-mesh, further k-points of its own for the field's response): 22 s on 4 vCPUs (AMD EPYC).", "phonopy, phonon spectrum and thermal properties from given force constants (10 atoms): 4 s on 4 vCPUs (Intel Xeon).", "phonopy, phonon density of states from given force constants (10 atoms): 2 s on 4 vCPUs (Intel Xeon).", "phonopy, phonon dispersion from given force constants (10 atoms): 1 s on 4 vCPUs (Intel Xeon).", "Together these used 62 vCPU-minutes."]}}